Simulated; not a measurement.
{"formula": "Tl4CePu3S8", "space_group": "R-3m", "property": "electric field gradients and quadrupole couplings", "method": {"name": "r²SCAN+rVV10", "program": "dft", "known_error": "In our tests on 74 crystals, none a known magnet or with a U, 83 quadrupole couplings lay typically 10% from the measured ones, but small ones can be far off, and in four salts with nearly degenerate d orbitals Fe's Mössbauer splittings were mostly 1.6 to 3 times too large."}, "notes": ["The gradients are for atoms at rest. Vzz is the tensor's principal value of largest size. A coupling is the size of eQVzz/h, for the isotope's tabulated quadrupole moment Q (Stone, IAEA, INDC(NDS)-0833, 2021). A site's number counts its element's sites in the structure's order.", "Spin–orbit coupling is left out, which can move the gradients at and beside Tl, Ce and Pu. In our tests it moved some heavy elements' by next to nothing, and Bi's in Bi₂Se₃ by over half.", "We haven't compared a gradient at Tl1 and Tl2 with measurement, so the known error doesn't cover it.", "The gradients are those of the magnetic state, whose order, uneven filling of the orbitals or slight distortion can give a site a gradient or an asymmetry that the structure's symmetry forbids. Where it makes a site's atoms differ, the largest is given. An NQR line leaves out the hyperfine field of that order, which would split it.", "The remaining notes are on the crystal's structure and ground state.", "r²SCAN leaves the 4f electron of trivalent Ce at the Fermi level, which can make an insulator a metal. A partly filled 4f shell has several states in r²SCAN, and a calculation can end in one that is up to 0.1 eV per atom above the lowest.", "A partly filled 5f shell has several states in r²SCAN, and a calculation can end in one that is up to 0.1 eV per atom above the lowest, with another gap and another ranking of the magnetic orders.", "r²SCAN puts the filled 5f levels of plutonium too high and the empty ones too low, so the real gap may be much wider than r²SCAN's. The ground state leaves out spin–orbit coupling, which may narrow or close its gap.", "r²SCAN+rVV10 can choose the wrong magnetic order, or give one to a crystal that really has none."], "caution": "The crystal's structure or ground state is in some doubt; see the notes after the results.", "values": {"sites": {"Tl1": {"Vzz_1e21_V_per_m2": -5.86, "asymmetry": 0.0}, "Tl2": {"Vzz_1e21_V_per_m2": -5.79, "asymmetry": 0.0}, "Ce": {"Vzz_1e21_V_per_m2": null}, "Pu": {"Vzz_1e21_V_per_m2": null}, "S1": {"Vzz_1e21_V_per_m2": 1.27, "asymmetry": 0.0, "Vzz_axis": "along c", "isotope": "33S", "quadrupole_coupling_size_MHz": 2.13, "highest_NQR_line_MHz": 1.06}, "S2": {"Vzz_1e21_V_per_m2": 1.68, "asymmetry": 0.47, "Vzz_axis": "at 56° to its shortest bond (to Pu)", "isotope": "33S", "quadrupole_coupling_size_MHz": 2.82, "highest_NQR_line_MHz": 1.46}}}, "structure": {"cell": {"a": 8.258, "c": 22.102}, "sites": [["Tl", "3a", 0, 0, 0], ["Tl", "9e", 0.5, 0, 0], ["Ce", "3b", 0, 0, 0.5], ["Pu", "9d", 0.5, 0, 0.5], ["S", "6c", 0, 0, 0.2333], ["S", "18h", 0.1649, 0.8351, 0.0988]], "relaxed_in": "r²SCAN+rVV10", "starting_structure": "a calculated one from the Alexandria database"}, "ground_state": {"method": "r²SCAN+rVV10", "program": "dft", "energy_above_hull_meV_per_atom": 0, "magnetic_order": "ferromagnetic", "kind_of_order_is_decided_in_this_method": false}, "notes_on_the_results": {"notes": ["In 10²¹ V/m², Vzz comes out as +5.55 (asymmetry 0.00) at Ce and +13.8 (asymmetry 0.31) at Pu. That isn't given as a value, since the f shell may be partly filled, and this calculation can't be relied on for which of its orbitals are filled.", "By Löwdin's projections, S1's p orbital along the axis of Vzz holds 1.51 electrons, and the two across it 1.53 each on average; S2's p orbital along the axis of Vzz holds 1.51 electrons, and the two across it 1.55 each on average. These counts move charge from anions to cations, so they compare only between sites with like neighbours, and to about 0.03 electron. In our tests an imbalance of under 0.2 electron followed the gradient poorly.", "The remaining notes are on the crystal's structure and ground state.", "The ground state's moments on plutonium are the spins alone, without the orbital moments that spin–orbit coupling brings. The real moments on plutonium, and their order, may be quite different, or they may vanish.", "The magnetic order is undecided, since the lowest states are too close to rank with confidence."]}, "run_times": {"this_property": ["r²SCAN+rVV10 single point with electric field gradients (16 atoms, 8×8×8 k-mesh, spin-polarised): 5.3 min on 16 vCPUs (Intel Xeon).", "r²SCAN+rVV10 single point (16 atoms, 8×8×8 k-mesh, spin-polarised): 2.1 min on 16 vCPUs (AMD EPYC).", "Together these used 2.0 vCPU-hours."]}}